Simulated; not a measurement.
{"material": "amorphous Ge₂Nd₂O₇ on 4H-SiC", "family": "amorphous insulators on GaN and silicon carbide", "design": {"channel": "4H-SiC", "host": "Ge", "guest": "Nd", "share": 0.5, "nitrogen": 0}, "what": "one periodic stack of amorphous Ge₂Nd₂O₇ and 4H-SiC(0001), with two interfaces", "formula": "Nd18C120Ge18H24O75Si120", "method": "Quenched from the melt with the learned potential PET-MAD, and partly relaxed in r²SCAN (our DFT code) with the channel's inner planes held. The barriers use this stack's line-up, HSE06 edges for the channel, and dielectric-dependent PBE0 edges for the vibrating glass. The channel is two mirrored halves, whose backs are capped with hydrogen and face each other across a gap.", "check_against_measurements": {"summary": "Barriers for holes were compared with 18 photoemission values from three groups, mostly of simple oxides on GaN. A change of insulator within one group's values was 0.63 eV off, against 1.03 eV for predicting no change, but among the metal oxides alone it was hardly better than predicting no change. Barriers for electrons failed the same check (1.6 eV off, no better than no change), and oxynitrides, the interface's own dipole and the other properties are unchecked.", "properties": {"barrier for holes": {"bar": "missed, with an error in a change of 0.63 eV, where 0.5 was allowed and predicting no change gives 1.03", "least_change_taken_as_resolved": "0.65 eV"}}, "failed": {"barrier for electrons": "an error in a change of 1.63 eV, against a bar of 0.50 and 1.60 for predicting no change"}}, "known_limit": "Against 12 measured cases on GaN and SiC, ten of this method's conduction edges were within about 0.8 eV, as often high as low. MgO's was about 3 eV too low, and that of an oxide of Al and Ti 1.5 eV too high. So a change in the barrier for electrons between insulators was no better than predicting none. Where our DFT code holds a lanthanide's 4f shell in the core, it uses pslibrary's PAW files with an added f projector. That projector was set by agreement with VASP, so a repeat in VASP isn't wholly independent.", "caveats": ["The learned potential treated Nd as La. DFT has Nd with its 4f shell in the core, so the edges leave out any 4f levels.", "By our own rule, a cell is partly crystallised if its cations' strongest Bragg peak is over half a perfect crystal's. Glassy ones have 0.15 to 0.4 of it, and some lie between.", "The hybrid's gaps of these glasses can miss those of real films by about 2 eV either way. Silica's is 9.9 eV against a measured 8.9 (Afanas'ev and Stesmans, 2000), and MgO's barriers on GaN are 2.3 eV for holes and 0.1 for electrons, against a measured 1.2 and 2.8 (Supardan and colleagues, 2019)."], "quench_ps": 13.8, "partly_crystallised": false, "strongest_bragg_peak_of_the_cations": 0.246, "barriers_ev": {"electrons": -1.396, "holes": 3.7}, "r2scan_gap_at_one_k_point_ev": 0.889, "largest_force_left_ev_angstrom": 1.081, "structure_from_learned_potential": {"lattice_angstrom": [[9.228, 5.328, 0.0], [-9.228, 5.328, 0.0], [0.0, 0.0, 45.661]], "sites_fractional": [["Si", 0.9911, 0.4922, 0.6016], ["Si", 0.166, 0.8343, 0.6012], ["Si", 0.9979, 0.9973, 0.6025], ["Si", 0.1708, 0.3359, 0.5998], ["Si", 0.3346, 0.664, 0.6001], ["Si", 0.335, 0.1656, 0.6002], ["Si", 0.5009, 0.4989, 0.599], ["Si", 0.6676, 0.8321, 0.6012], ["Si", 0.4991, 0.0035, 0.5983], ["Si", 0.6675, 0.3328, 0.5984], ["Si", 0.833, 0.6644, 0.6], ["Si", 0.8336, 0.1635, 0.5993], ["C", 0.1638, 0.663, 0.5887], ["C", 0.3309, 0.9987, 0.5855], ["C", 0.1666, 0.1655, 0.5877], ["C", 0.3348, 0.5001, 0.5853], ["C", 0.4997, 0.8337, 0.587], ["C", 0.5006, 0.3321, 0.5859], ["C", 0.6667, 0.6663, 0.5862], ["C", 0.8333, 0.9978, 0.5866], ["C", 0.6688, 0.167, 0.5852], ["C", 0.8323, 0.4986, 0.5855], ["C", 0.9999, 0.8332, 0.5869], ["C", 0.0012, 0.3319, 0.5866], ["Si", 0.1657, 0.6658, 0.546], ["Si", 0.3322, 0.9996, 0.5448], ["Si", 0.1662, 0.166, 0.5457], ["Si", 0.3335, 0.5001, 0.5446], ["Si", 0.5001, 0.8332, 0.5453], ["Si", 0.5001, 0.3331, 0.5448], ["Si", 0.6668, 0.6669, 0.5452], ["Si", 0.8334, 0.9993, 0.5454], ["Si", 0.6673, 0.1667, 0.5445], ["Si", 0.8333, 0.4999, 0.5448], ["Si", 0.0001, 0.8338, 0.5456], ["Si", 0.0003, 0.3332, 0.5452], ["C", 0.1667, 0.5, 0.5314], ["C", 0.3333, 0.8333, 0.5314], ["C", 0.1667, 1.0, 0.5314], ["C", 0.3333, 0.3333, 0.5314], ["C", 0.5, 0.6667, 0.5314], ["C", 0.5, 0.1667, 0.5314], ["C", 0.6667, 0.5, 0.5314], ["C", 0.8333, 0.8333, 0.5314], ["C", 0.6667, 1.0, 0.5314], ["C", 0.8333, 0.3333, 0.5314], ["C", 0.0, 0.6667, 0.5314], ["C", 0.0, 0.1667, 0.5314], ["Si", 0.1667, 0.5, 0.4899], ["Si", 0.3333, 0.8333, 0.4899], ["Si", 0.1667, 1.0, 0.4899], ["Si", 0.3333, 0.3333, 0.4899], ["Si", 0.5, 0.6667, 0.4899], ["Si", 0.5, 0.1667, 0.4899], ["Si", 0.6667, 0.5, 0.4899], ["Si", 0.8333, 0.8333, 0.4899], ["Si", 0.6667, 1.0, 0.4899], ["Si", 0.8333, 0.3333, 0.4899], ["Si", 0.0, 0.6667, 0.4899], ["Si", 0.0, 0.1667, 0.4899], ["C", 0.1667, 0.6667, 0.4761], ["C", 0.3333, 0.0, 0.4761], ["C", 0.1667, 0.1667, 0.4761], ["C", 0.3333, 0.5, 0.4761], ["C", 0.5, 0.8333, 0.4761], ["C", 0.5, 0.3333, 0.4761], ["C", 0.6667, 0.6667, 0.4761], ["C", 0.8333, 0.0, 0.4761], ["C", 0.6667, 0.1667, 0.4761], ["C", 0.8333, 0.5, 0.4761], ["C", 0.0, 0.8333, 0.4761], ["C", 0.0, 0.3333, 0.4761], ["Si", 0.1667, 0.6667, 0.4347], ["Si", 0.3333, 0.0, 0.4347], ["Si", 0.1667, 0.1667, 0.4347], ["Si", 0.3333, 0.5, 0.4347], ["Si", 0.5, 0.8333, 0.4347], ["Si", 0.5, 0.3333, 0.4347], ["Si", 0.6667, 0.6667, 0.4347], ["Si", 0.8333, 0.0, 0.4347], ["Si", 0.6667, 0.1667, 0.4347], ["Si", 0.8333, 0.5, 0.4347], ["Si", 0.0, 0.8333, 0.4347], ["Si", 0.0, 0.3333, 0.4347], ["C", 1.0, 0.5, 0.4211], ["C", 0.1667, 0.8333, 0.4211], ["C", 0.0, 0.0, 0.4211], ["C", 0.1667, 0.3333, 0.4211], ["C", 0.3333, 0.6667, 0.4211], ["C", 0.3333, 0.1667, 0.4211], ["C", 0.5, 0.5, 0.4211], ["C", 0.6667, 0.8333, 0.4211], ["C", 0.5, 1.0, 0.4211], ["C", 0.6667, 0.3333, 0.4211], ["C", 0.8333, 0.6667, 0.4211], ["C", 0.8333, 0.1667, 0.4211], ["Si", 1.0, 0.5, 0.3796], ["Si", 0.1667, 0.8333, 0.3796], ["Si", 0.0, 0.0, 0.3796], ["Si", 0.1667, 0.3333, 0.3796], ["Si", 0.3333, 0.6667, 0.3796], ["Si", 0.3333, 0.1667, 0.3796], ["Si", 0.5, 0.5, 0.3796], ["Si", 0.6667, 0.8333, 0.3796], ["Si", 0.5, 1.0, 0.3796], ["Si", 0.6667, 0.3333, 0.3796], ["Si", 0.8333, 0.6667, 0.3796], ["Si", 0.8333, 0.1667, 0.3796], ["C", 0.1667, 0.6667, 0.3658], ["C", 0.3333, 0.0, 0.3658], ["C", 0.1667, 0.1667, 0.3658], ["C", 0.3333, 0.5, 0.3658], ["C", 0.5, 0.8333, 0.3658], ["C", 0.5, 0.3333, 0.3658], ["C", 0.6667, 0.6667, 0.3658], ["C", 0.8333, 0.0, 0.3658], ["C", 0.6667, 0.1667, 0.3658], ["C", 0.8333, 0.5, 0.3658], ["C", 0.0, 0.8333, 0.3658], ["C", 0.0, 0.3333, 0.3658], ["H", 0.1667, 0.6667, 0.3423], ["H", 0.3333, 0.0, 0.3423], ["H", 0.1667, 0.1667, 0.3423], ["H", 0.3333, 0.5, 0.3423], ["H", 0.5, 0.8333, 0.3423], ["H", 0.5, 0.3333, 0.3423], ["H", 0.6667, 0.6667, 0.3423], ["H", 0.8333, 0.0, 0.3423], ["H", 0.6667, 0.1667, 0.3423], ["H", 0.8333, 0.5, 0.3423], ["H", 0.0, 0.8333, 0.3423], ["H", 0.0, 0.3333, 0.3423], ["Si", 0.9986, 0.498, 0.9996], ["Si", 0.1636, 0.8309, 0.9985], ["Si", 1.0, 0.0045, 0.9969], ["Si", 0.1692, 0.3376, 0.0003], ["Si", 0.3316, 0.6685, 0.0005], ["Si", 0.3358, 0.1718, 0.0002], ["Si", 0.496, 0.5042, 0.0017], ["Si", 0.6661, 0.8353, 0.9996], ["Si", 0.5016, 0.0025, 0.9996], ["Si", 0.668, 0.3338, 0.0008], ["Si", 0.8314, 0.6646, 0.9987], ["Si", 0.8294, 0.1655, 0.0002], ["C", 0.1646, 0.6668, 0.0138], ["C", 0.3322, 0.0002, 0.0128], ["C", 0.1666, 0.1687, 0.0132], ["C", 0.3307, 0.5026, 0.0153], ["C", 0.4988, 0.8351, 0.0137], ["C", 0.5023, 0.3377, 0.0141], ["C", 0.6667, 0.668, 0.0138], ["C", 0.8341, 0.0016, 0.0134], ["C", 0.6654, 0.1673, 0.0147], ["C", 0.8331, 0.5003, 0.0139], ["C", 0.9983, 0.8352, 0.0121], ["C", 0.999, 0.3315, 0.0136], ["Si", 0.1662, 0.6669, 0.0549], ["Si", 0.3328, 0.9995, 0.0545], ["Si", 0.166, 0.1665, 0.0546], ["Si", 0.3326, 0.5004, 0.0557], ["Si", 0.4998, 0.8338, 0.0549], ["Si", 0.5006, 0.3341, 0.0552], ["Si", 0.6673, 0.6672, 0.0549], ["Si", 0.834, 0.0003, 0.0546], ["Si", 0.6664, 0.1666, 0.0554], ["Si", 0.8334, 0.5004, 0.055], ["Si", 0.9996, 0.8339, 0.054], ["Si", 0.9999, 0.3328, 0.0549], ["C", 0.1667, 0.5, 0.0688], ["C", 0.3333, 0.8333, 0.0688], ["C", 0.1667, 1.0, 0.0688], ["C", 0.3333, 0.3333, 0.0688], ["C", 0.5, 0.6667, 0.0688], ["C", 0.5, 0.1667, 0.0688], ["C", 0.6667, 0.5, 0.0688], ["C", 0.8333, 0.8333, 0.0688], ["C", 0.6667, 1.0, 0.0688], ["C", 0.8333, 0.3333, 0.0688], ["C", 0.0, 0.6667, 0.0688], ["C", 0.0, 0.1667, 0.0688], ["Si", 0.1667, 0.5, 0.1103], ["Si", 0.3333, 0.8333, 0.1103], ["Si", 0.1667, 1.0, 0.1103], ["Si", 0.3333, 0.3333, 0.1103], ["Si", 0.5, 0.6667, 0.1103], ["Si", 0.5, 0.1667, 0.1103], ["Si", 0.6667, 0.5, 0.1103], ["Si", 0.8333, 0.8333, 0.1103], ["Si", 0.6667, 1.0, 0.1103], ["Si", 0.8333, 0.3333, 0.1103], ["Si", 0.0, 0.6667, 0.1103], ["Si", 0.0, 0.1667, 0.1103], ["C", 0.1667, 0.6667, 0.1241], ["C", 0.3333, 0.0, 0.1241], ["C", 0.1667, 0.1667, 0.1241], ["C", 0.3333, 0.5, 0.1241], ["C", 0.5, 0.8333, 0.1241], ["C", 0.5, 0.3333, 0.1241], ["C", 0.6667, 0.6667, 0.1241], ["C", 0.8333, 0.0, 0.1241], ["C", 0.6667, 0.1667, 0.1241], ["C", 0.8333, 0.5, 0.1241], ["C", 0.0, 0.8333, 0.1241], ["C", 0.0, 0.3333, 0.1241], ["Si", 0.1667, 0.6667, 0.1654], ["Si", 0.3333, 0.0, 0.1654], ["Si", 0.1667, 0.1667, 0.1654], ["Si", 0.3333, 0.5, 0.1654], ["Si", 0.5, 0.8333, 0.1654], ["Si", 0.5, 0.3333, 0.1654], ["Si", 0.6667, 0.6667, 0.1654], ["Si", 0.8333, 0.0, 0.1654], ["Si", 0.6667, 0.1667, 0.1654], ["Si", 0.8333, 0.5, 0.1654], ["Si", 0.0, 0.8333, 0.1654], ["Si", 0.0, 0.3333, 0.1654], ["C", 1.0, 0.5, 0.1791], ["C", 0.1667, 0.8333, 0.1791], ["C", 0.0, 0.0, 0.1791], ["C", 0.1667, 0.3333, 0.1791], ["C", 0.3333, 0.6667, 0.1791], ["C", 0.3333, 0.1667, 0.1791], ["C", 0.5, 0.5, 0.1791], ["C", 0.6667, 0.8333, 0.1791], ["C", 0.5, 1.0, 0.1791], ["C", 0.6667, 0.3333, 0.1791], ["C", 0.8333, 0.6667, 0.1791], ["C", 0.8333, 0.1667, 0.1791], ["Si", 1.0, 0.5, 0.2206], ["Si", 0.1667, 0.8333, 0.2206], ["Si", 0.0, 0.0, 0.2206], ["Si", 0.1667, 0.3333, 0.2206], ["Si", 0.3333, 0.6667, 0.2206], ["Si", 0.3333, 0.1667, 0.2206], ["Si", 0.5, 0.5, 0.2206], ["Si", 0.6667, 0.8333, 0.2206], ["Si", 0.5, 1.0, 0.2206], ["Si", 0.6667, 0.3333, 0.2206], ["Si", 0.8333, 0.6667, 0.2206], ["Si", 0.8333, 0.1667, 0.2206], ["C", 0.1667, 0.6667, 0.2344], ["C", 0.3333, 0.0, 0.2344], ["C", 0.1667, 0.1667, 0.2344], ["C", 0.3333, 0.5, 0.2344], ["C", 0.5, 0.8333, 0.2344], ["C", 0.5, 0.3333, 0.2344], ["C", 0.6667, 0.6667, 0.2344], ["C", 0.8333, 0.0, 0.2344], ["C", 0.6667, 0.1667, 0.2344], ["C", 0.8333, 0.5, 0.2344], ["C", 0.0, 0.8333, 0.2344], ["C", 0.0, 0.3333, 0.2344], ["H", 0.1667, 0.6667, 0.2578], ["H", 0.3333, 0.0, 0.2578], ["H", 0.1667, 0.1667, 0.2578], ["H", 0.3333, 0.5, 0.2578], ["H", 0.5, 0.8333, 0.2578], ["H", 0.5, 0.3333, 0.2578], ["H", 0.6667, 0.6667, 0.2578], ["H", 0.8333, 0.0, 0.2578], ["H", 0.6667, 0.1667, 0.2578], ["H", 0.8333, 0.5, 0.2578], ["H", 0.0, 0.8333, 0.2578], ["H", 0.0, 0.3333, 0.2578], ["O", 0.6795, 0.4119, 0.7637], ["O", 0.0693, 0.1859, 0.8728], ["Ge", 0.4499, 0.5415, 0.7152], ["Ge", 0.5903, 0.3996, 0.799], ["O", 0.1883, 0.2678, 0.7811], ["Ge", 0.3596, 0.5089, 0.6548], ["O", 0.4744, 0.5085, 0.9665], ["Nd", 0.753, 0.7953, 0.8074], ["O", 0.5124, 0.6439, 0.6815], ["O", 0.4101, 0.3837, 0.736], ["O", 0.9904, 0.9982, 0.638], ["Nd", 0.8008, 0.7582, 0.6734], ["O", 0.4086, 0.7521, 0.7871], ["O", 0.6653, 0.3202, 0.6349], ["O", 0.7939, 0.9723, 0.6942], ["O", 0.8118, 0.1647, 0.9645], ["O", 0.3489, 0.1688, 0.6357], ["O", 0.1549, 0.8126, 0.7981], ["O", 0.9269, 0.0411, 0.8197], ["Nd", 0.0938, 0.8639, 0.7478], ["O", 0.285, 0.1104, 0.867], ["O", 0.1707, 0.4928, 0.9164], ["O", 0.9943, 0.4894, 0.9648], ["O", 0.8638, 0.6976, 0.7723], ["O", 0.0006, 0.8533, 0.9097], ["Ge", 0.4931, 0.1791, 0.6584], ["O", 0.4363, 0.975, 0.825], ["Ge", 0.5287, 0.0929, 0.7945], ["Ge", 0.6806, 0.9519, 0.8728], ["Nd", 0.5644, 0.172, 0.8704], ["O", 0.0049, 0.0199, 0.9612], ["O", 0.5022, 0.1599, 0.9188], ["O", 0.8302, 0.6576, 0.635], ["Ge", 0.766, 0.5792, 0.7436], ["O", 0.2361, 0.7202, 0.6834], ["O", 0.0788, 0.2334, 0.7272], ["O", 0.3094, 0.4265, 0.8537], ["Nd", 0.0404, 0.1772, 0.6744], ["Nd", 0.9247, 0.2113, 0.776], ["O", 0.2662, 0.2648, 0.9134], ["O", 0.2274, 0.6507, 0.8321], ["O", 0.7521, 0.1638, 0.7364], ["Nd", 0.29, 0.4818, 0.8059], ["O", 0.6687, 0.832, 0.6367], ["Ge", 0.9568, 0.1804, 0.8442], ["Ge", 0.6526, 0.1679, 0.9434], ["O", 0.5427, 0.8776, 0.7235], ["O", 0.62, 0.8099, 0.8478], ["Ge", 0.8168, 0.3014, 0.6564], ["Nd", 0.0722, 0.8807, 0.8624], ["Ge", 0.3121, 0.5195, 0.9429], ["Nd", 0.7619, 0.7768, 0.9284], ["Nd", 0.9553, 0.5499, 0.8096], ["O", 0.3503, 0.6549, 0.6362], ["Nd", 0.0886, 0.5174, 0.7173], ["Nd", 0.5266, 0.2025, 0.7251], ["Ge", 0.3996, 0.7943, 0.7492], ["O", 0.0177, 0.342, 0.8245], ["Nd", 0.52, 0.8774, 0.6696], ["O", 0.3746, 0.0126, 0.683], ["Ge", 0.1991, 0.8576, 0.6745], ["O", 0.7698, 0.2294, 0.9129], ["O", 0.5153, 0.0164, 0.9637], ["O", 0.0327, 0.4708, 0.77], ["O", 0.3593, 0.6074, 0.7382], ["O", 0.71, 0.182, 0.7994], ["O", 0.3474, 0.1879, 0.9652], ["O", 0.498, 0.3018, 0.6854], ["O", 0.6682, 0.8384, 0.9648], ["O", 0.1588, 0.8225, 0.9629], ["O", 0.7527, 0.5491, 0.8987], ["Ge", 0.3047, 0.8055, 0.8101], ["O", 0.6677, 0.3224, 0.9645], ["O", 0.492, 0.4921, 0.6348], ["O", 0.9423, 0.3289, 0.6845], ["O", 0.5388, 0.5294, 0.7986], ["O", 0.8344, 0.1661, 0.6355], ["O", 0.5182, 0.9356, 0.8856], ["O", 0.6523, 0.1765, 0.6776], ["O", 0.4552, 0.5881, 0.9159], ["O", 0.6499, 0.6246, 0.7243], ["O", 0.4585, 0.2149, 0.7956], ["O", 0.8967, 0.5931, 0.7192], ["O", 0.6979, 0.4173, 0.8298], ["O", 0.2775, 0.4306, 0.689], ["Ge", 0.7366, 0.9968, 0.7288], ["Nd", 0.528, 0.3904, 0.9303], ["O", 0.778, 0.1311, 0.8567], ["O", 0.0642, 0.8735, 0.6932], ["O", 0.956, 0.4638, 0.6365], ["O", 0.4459, 0.9905, 0.7628], ["O", 0.4976, 0.0212, 0.6336], ["Nd", 0.9995, 0.62, 0.9263], ["Ge", 0.6547, 0.5447, 0.8651], ["Ge", 0.2302, 0.2469, 0.7452], ["O", 0.2589, 0.1019, 0.7397], ["O", 0.5003, 0.361, 0.8765], ["O", 0.1732, 0.7556, 0.8882], ["O", 0.8248, 0.6505, 0.9631], ["O", 0.1918, 0.3564, 0.6359], ["Ge", 0.2876, 0.2771, 0.8748], ["O", 0.2269, 0.7592, 0.7405], ["O", 0.8003, 0.9461, 0.7593], ["O", 0.1814, 0.3557, 0.9641], ["Nd", 0.2333, 0.0157, 0.9303], ["Nd", 0.9915, 0.2111, 0.9252], ["Nd", 0.3343, 0.6711, 0.8813], ["O", 0.3273, 0.6634, 0.9647], ["O", 0.1687, 0.8453, 0.6365], ["O", 0.8976, 0.7229, 0.8322], ["O", 0.8064, 0.9703, 0.8989]]}, "structure_after_r2scan": {"lattice_angstrom": [[9.228, 5.328, 0.0], [-9.228, 5.328, 0.0], [0.0, 0.0, 45.661]], "sites_fractional": [["Si", 0.9916, 0.4923, 0.6016], ["Si", 0.1667, 0.8332, 0.6018], ["Si", 0.998, 0.9968, 0.6032], ["Si", 0.1705, 0.3352, 0.6001], ["Si", 0.3348, 0.6634, 0.6003], ["Si", 0.3359, 0.1648, 0.6006], ["Si", 0.5008, 0.4975, 0.599], ["Si", 0.6677, 0.8319, 0.6013], ["Si", 0.4998, 0.0023, 0.5987], ["Si", 0.6679, 0.332, 0.5988], ["Si", 0.833, 0.6635, 0.6004], ["Si", 0.8351, 0.1639, 0.5996], ["C", 0.1645, 0.6627, 0.5891], ["C", 0.3314, 0.9977, 0.586], ["C", 0.1668, 0.1648, 0.5884], ["C", 0.3346, 0.4994, 0.5856], ["C", 0.4999, 0.8328, 0.5873], ["C", 0.501, 0.3312, 0.5861], ["C", 0.6667, 0.6657, 0.5865], ["C", 0.8338, 0.9976, 0.5871], ["C", 0.6693, 0.1661, 0.5857], ["C", 0.8323, 0.4982, 0.5858], ["C", 0.0007, 0.8329, 0.5876], ["C", 0.0017, 0.3319, 0.5867], ["Si", 0.1659, 0.6658, 0.5461], ["Si", 0.3323, 0.9994, 0.545], ["Si", 0.1662, 0.1657, 0.5459], ["Si", 0.3334, 0.5, 0.5447], ["Si", 0.5001, 0.8331, 0.5454], ["Si", 0.5004, 0.333, 0.5449], ["Si", 0.6669, 0.6668, 0.5453], ["Si", 0.8337, 0.9994, 0.5455], ["Si", 0.6675, 0.1667, 0.5447], ["Si", 0.8332, 0.4997, 0.5449], ["Si", 0.0004, 0.8339, 0.5459], ["Si", 0.0005, 0.3332, 0.5453], ["C", 0.1667, 0.5, 0.5314], ["C", 0.3333, 0.8333, 0.5314], ["C", 0.1667, 1.0, 0.5314], ["C", 0.3333, 0.3333, 0.5314], ["C", 0.5, 0.6667, 0.5314], ["C", 0.5, 0.1667, 0.5314], ["C", 0.6667, 0.5, 0.5314], ["C", 0.8333, 0.8333, 0.5314], ["C", 0.6667, 1.0, 0.5314], ["C", 0.8333, 0.3333, 0.5314], ["C", 0.0, 0.6667, 0.5314], ["C", 0.0, 0.1667, 0.5314], ["Si", 0.1667, 0.5, 0.4899], ["Si", 0.3333, 0.8333, 0.4899], ["Si", 0.1667, 1.0, 0.4899], ["Si", 0.3333, 0.3333, 0.4899], ["Si", 0.5, 0.6667, 0.4899], ["Si", 0.5, 0.1667, 0.4899], ["Si", 0.6667, 0.5, 0.4899], ["Si", 0.8333, 0.8333, 0.4899], ["Si", 0.6667, 1.0, 0.4899], ["Si", 0.8333, 0.3333, 0.4899], ["Si", 0.0, 0.6667, 0.4899], ["Si", 0.0, 0.1667, 0.4899], ["C", 0.1667, 0.6667, 0.4761], ["C", 0.3333, 0.0, 0.4761], ["C", 0.1667, 0.1667, 0.4761], ["C", 0.3333, 0.5, 0.4761], ["C", 0.5, 0.8333, 0.4761], ["C", 0.5, 0.3333, 0.4761], ["C", 0.6667, 0.6667, 0.4761], ["C", 0.8333, 0.0, 0.4761], ["C", 0.6667, 0.1667, 0.4761], ["C", 0.8333, 0.5, 0.4761], ["C", 0.0, 0.8333, 0.4761], ["C", 0.0, 0.3333, 0.4761], ["Si", 0.1667, 0.6667, 0.4347], ["Si", 0.3333, 0.0, 0.4347], ["Si", 0.1667, 0.1667, 0.4347], ["Si", 0.3333, 0.5, 0.4347], ["Si", 0.5, 0.8333, 0.4347], ["Si", 0.5, 0.3333, 0.4347], ["Si", 0.6667, 0.6667, 0.4347], ["Si", 0.8333, 0.0, 0.4347], ["Si", 0.6667, 0.1667, 0.4347], ["Si", 0.8333, 0.5, 0.4347], ["Si", 0.0, 0.8333, 0.4347], ["Si", 0.0, 0.3333, 0.4347], ["C", 1.0, 0.5, 0.4211], ["C", 0.1667, 0.8333, 0.4211], ["C", 0.0, 0.0, 0.4211], ["C", 0.1667, 0.3333, 0.4211], ["C", 0.3333, 0.6667, 0.4211], ["C", 0.3333, 0.1667, 0.4211], ["C", 0.5, 0.5, 0.4211], ["C", 0.6667, 0.8333, 0.4211], ["C", 0.5, 1.0, 0.4211], ["C", 0.6667, 0.3333, 0.4211], ["C", 0.8333, 0.6667, 0.4211], ["C", 0.8333, 0.1667, 0.4211], ["Si", 1.0, 0.5, 0.3796], ["Si", 0.1667, 0.8333, 0.3796], ["Si", 0.0, 0.0, 0.3796], ["Si", 0.1667, 0.3333, 0.3796], ["Si", 0.3333, 0.6667, 0.3796], ["Si", 0.3333, 0.1667, 0.3796], ["Si", 0.5, 0.5, 0.3796], ["Si", 0.6667, 0.8333, 0.3796], ["Si", 0.5, 1.0, 0.3796], ["Si", 0.6667, 0.3333, 0.3796], ["Si", 0.8333, 0.6667, 0.3796], ["Si", 0.8333, 0.1667, 0.3796], ["C", 0.1667, 0.6667, 0.3658], ["C", 0.3333, 0.0, 0.3658], ["C", 0.1667, 0.1667, 0.3658], ["C", 0.3333, 0.5, 0.3658], ["C", 0.5, 0.8333, 0.3658], ["C", 0.5, 0.3333, 0.3658], ["C", 0.6667, 0.6667, 0.3658], ["C", 0.8333, 0.0, 0.3658], ["C", 0.6667, 0.1667, 0.3658], ["C", 0.8333, 0.5, 0.3658], ["C", 0.0, 0.8333, 0.3658], ["C", 0.0, 0.3333, 0.3658], ["H", 0.1667, 0.6667, 0.3423], ["H", 0.3333, 0.0, 0.3423], ["H", 0.1667, 0.1667, 0.3423], ["H", 0.3333, 0.5, 0.3423], ["H", 0.5, 0.8333, 0.3423], ["H", 0.5, 0.3333, 0.3423], ["H", 0.6667, 0.6667, 0.3423], ["H", 0.8333, 0.0, 0.3423], ["H", 0.6667, 0.1667, 0.3423], ["H", 0.8333, 0.5, 0.3423], ["H", 0.0, 0.8333, 0.3423], ["H", 0.0, 0.3333, 0.3423], ["Si", 0.9984, 0.497, 0.999], ["Si", 0.1651, 0.8324, 0.9984], ["Si", 0.0004, 0.005, 0.9976], ["Si", 0.1692, 0.337, 0.0004], ["Si", 0.3323, 0.6681, 0.0002], ["Si", 0.3372, 0.1743, 0.0002], ["Si", 0.4964, 0.5027, 0.0011], ["Si", 0.6664, 0.8342, 0.9991], ["Si", 0.5017, 0.0032, 0.9992], ["Si", 0.6675, 0.3351, 0.0006], ["Si", 0.8329, 0.6637, 0.9986], ["Si", 0.8295, 0.1661, 0.0004], ["C", 0.1648, 0.667, 0.0131], ["C", 0.3329, 0.0013, 0.0123], ["C", 0.1669, 0.1687, 0.0131], ["C", 0.3315, 0.5023, 0.0149], ["C", 0.4994, 0.8355, 0.013], ["C", 0.503, 0.3381, 0.0142], ["C", 0.6673, 0.6671, 0.0132], ["C", 0.8339, 0.0017, 0.0131], ["C", 0.6655, 0.1681, 0.0142], ["C", 0.8339, 0.4999, 0.0136], ["C", 0.9991, 0.8355, 0.0118], ["C", 0.9995, 0.3317, 0.0133], ["Si", 0.1659, 0.6665, 0.0547], ["Si", 0.3328, 0.9997, 0.0544], ["Si", 0.166, 0.1665, 0.0548], ["Si", 0.3328, 0.5004, 0.0556], ["Si", 0.4997, 0.8338, 0.0547], ["Si", 0.501, 0.3345, 0.0553], ["Si", 0.6671, 0.6667, 0.0547], ["Si", 0.8338, 0.0002, 0.0547], ["Si", 0.6661, 0.1666, 0.0553], ["Si", 0.8334, 0.5, 0.055], ["Si", 0.9996, 0.8338, 0.0542], ["Si", 0.9999, 0.3327, 0.0549], ["C", 0.1667, 0.5, 0.0688], ["C", 0.3333, 0.8333, 0.0688], ["C", 0.1667, 1.0, 0.0688], ["C", 0.3333, 0.3333, 0.0688], ["C", 0.5, 0.6667, 0.0688], ["C", 0.5, 0.1667, 0.0688], ["C", 0.6667, 0.5, 0.0688], ["C", 0.8333, 0.8333, 0.0688], ["C", 0.6667, 1.0, 0.0688], ["C", 0.8333, 0.3333, 0.0688], ["C", 0.0, 0.6667, 0.0688], ["C", 0.0, 0.1667, 0.0688], ["Si", 0.1667, 0.5, 0.1103], ["Si", 0.3333, 0.8333, 0.1103], ["Si", 0.1667, 1.0, 0.1103], ["Si", 0.3333, 0.3333, 0.1103], ["Si", 0.5, 0.6667, 0.1103], ["Si", 0.5, 0.1667, 0.1103], ["Si", 0.6667, 0.5, 0.1103], ["Si", 0.8333, 0.8333, 0.1103], ["Si", 0.6667, 1.0, 0.1103], ["Si", 0.8333, 0.3333, 0.1103], ["Si", 0.0, 0.6667, 0.1103], ["Si", 0.0, 0.1667, 0.1103], ["C", 0.1667, 0.6667, 0.1241], ["C", 0.3333, 0.0, 0.1241], ["C", 0.1667, 0.1667, 0.1241], ["C", 0.3333, 0.5, 0.1241], ["C", 0.5, 0.8333, 0.1241], ["C", 0.5, 0.3333, 0.1241], ["C", 0.6667, 0.6667, 0.1241], ["C", 0.8333, 0.0, 0.1241], ["C", 0.6667, 0.1667, 0.1241], ["C", 0.8333, 0.5, 0.1241], ["C", 0.0, 0.8333, 0.1241], ["C", 0.0, 0.3333, 0.1241], ["Si", 0.1667, 0.6667, 0.1654], ["Si", 0.3333, 0.0, 0.1654], ["Si", 0.1667, 0.1667, 0.1654], ["Si", 0.3333, 0.5, 0.1654], ["Si", 0.5, 0.8333, 0.1654], ["Si", 0.5, 0.3333, 0.1654], ["Si", 0.6667, 0.6667, 0.1654], ["Si", 0.8333, 0.0, 0.1654], ["Si", 0.6667, 0.1667, 0.1654], ["Si", 0.8333, 0.5, 0.1654], ["Si", 0.0, 0.8333, 0.1654], ["Si", 0.0, 0.3333, 0.1654], ["C", 1.0, 0.5, 0.1791], ["C", 0.1667, 0.8333, 0.1791], ["C", 0.0, 0.0, 0.1791], ["C", 0.1667, 0.3333, 0.1791], ["C", 0.3333, 0.6667, 0.1791], ["C", 0.3333, 0.1667, 0.1791], ["C", 0.5, 0.5, 0.1791], ["C", 0.6667, 0.8333, 0.1791], ["C", 0.5, 1.0, 0.1791], ["C", 0.6667, 0.3333, 0.1791], ["C", 0.8333, 0.6667, 0.1791], ["C", 0.8333, 0.1667, 0.1791], ["Si", 1.0, 0.5, 0.2206], ["Si", 0.1667, 0.8333, 0.2206], ["Si", 0.0, 0.0, 0.2206], ["Si", 0.1667, 0.3333, 0.2206], ["Si", 0.3333, 0.6667, 0.2206], ["Si", 0.3333, 0.1667, 0.2206], ["Si", 0.5, 0.5, 0.2206], ["Si", 0.6667, 0.8333, 0.2206], ["Si", 0.5, 1.0, 0.2206], ["Si", 0.6667, 0.3333, 0.2206], ["Si", 0.8333, 0.6667, 0.2206], ["Si", 0.8333, 0.1667, 0.2206], ["C", 0.1667, 0.6667, 0.2344], ["C", 0.3333, 0.0, 0.2344], ["C", 0.1667, 0.1667, 0.2344], ["C", 0.3333, 0.5, 0.2344], ["C", 0.5, 0.8333, 0.2344], ["C", 0.5, 0.3333, 0.2344], ["C", 0.6667, 0.6667, 0.2344], ["C", 0.8333, 0.0, 0.2344], ["C", 0.6667, 0.1667, 0.2344], ["C", 0.8333, 0.5, 0.2344], ["C", 0.0, 0.8333, 0.2344], ["C", 0.0, 0.3333, 0.2344], ["H", 0.1667, 0.6667, 0.2578], ["H", 0.3333, 0.0, 0.2578], ["H", 0.1667, 0.1667, 0.2578], ["H", 0.3333, 0.5, 0.2578], ["H", 0.5, 0.8333, 0.2578], ["H", 0.5, 0.3333, 0.2578], ["H", 0.6667, 0.6667, 0.2578], ["H", 0.8333, 0.0, 0.2578], ["H", 0.6667, 0.1667, 0.2578], ["H", 0.8333, 0.5, 0.2578], ["H", 0.0, 0.8333, 0.2578], ["H", 0.0, 0.3333, 0.2578], ["O", 0.6865, 0.4053, 0.7656], ["O", 0.0657, 0.182, 0.8744], ["Ge", 0.4617, 0.5333, 0.7146], ["Ge", 0.6201, 0.4027, 0.8023], ["O", 0.1946, 0.2498, 0.7808], ["Ge", 0.3597, 0.5063, 0.6548], ["O", 0.473, 0.5014, 0.9654], ["Nd", 0.7363, 0.7957, 0.807], ["O", 0.5213, 0.6427, 0.6818], ["O", 0.4153, 0.3773, 0.737], ["O", 0.9881, 0.9963, 0.6392], ["Nd", 0.803, 0.7704, 0.6713], ["O", 0.4345, 0.7496, 0.7875], ["O", 0.666, 0.3171, 0.6356], ["O", 0.798, 0.9756, 0.694], ["O", 0.8115, 0.1661, 0.9639], ["O", 0.3511, 0.1661, 0.6363], ["O", 0.1583, 0.7892, 0.8034], ["O", 0.9239, 0.026, 0.8203], ["Nd", 0.0974, 0.8475, 0.7485], ["O", 0.2926, 0.1081, 0.8668], ["O", 0.172, 0.4886, 0.9162], ["O", 0.9934, 0.4831, 0.9638], ["O", 0.8628, 0.7061, 0.7749], ["O", 0.0394, 0.8694, 0.9085], ["Ge", 0.4956, 0.1757, 0.6586], ["O", 0.4524, 0.9616, 0.8263], ["Ge", 0.551, 0.0883, 0.7966], ["Ge", 0.6723, 0.9356, 0.8749], ["Nd", 0.5617, 0.1583, 0.87], ["O", 0.0023, 0.0171, 0.9609], ["O", 0.5085, 0.1697, 0.9172], ["O", 0.829, 0.656, 0.6354], ["Ge", 0.7772, 0.5777, 0.7465], ["O", 0.2388, 0.7169, 0.6856], ["O", 0.0837, 0.2094, 0.7265], ["O", 0.3142, 0.4147, 0.8528], ["Nd", 0.0369, 0.1813, 0.6742], ["Nd", 0.9397, 0.1932, 0.7757], ["O", 0.2864, 0.269, 0.9121], ["O", 0.2497, 0.628, 0.8297], ["O", 0.7679, 0.1696, 0.7373], ["Nd", 0.3097, 0.4654, 0.8039], ["O", 0.6677, 0.8323, 0.6371], ["Ge", 0.9472, 0.163, 0.8449], ["Ge", 0.6569, 0.1758, 0.9434], ["O", 0.5438, 0.8924, 0.722], ["O", 0.6128, 0.7893, 0.8508], ["Ge", 0.8204, 0.3035, 0.6568], ["Nd", 0.0848, 0.8666, 0.8618], ["Ge", 0.3184, 0.5172, 0.9433], ["Nd", 0.817, 0.8166, 0.9327], ["Nd", 0.9974, 0.5235, 0.8089], ["O", 0.3523, 0.6553, 0.637], ["Nd", 0.1069, 0.5168, 0.7184], ["Nd", 0.5362, 0.1865, 0.7245], ["Ge", 0.4142, 0.7925, 0.7498], ["O", 0.0213, 0.324, 0.8244], ["Nd", 0.5151, 0.8698, 0.6694], ["O", 0.3771, 0.0059, 0.6834], ["Ge", 0.1996, 0.8523, 0.6754], ["O", 0.7731, 0.2355, 0.9123], ["O", 0.514, 0.0218, 0.9626], ["O", 0.0642, 0.4503, 0.7703], ["O", 0.3816, 0.6112, 0.738], ["O", 0.733, 0.1689, 0.7997], ["O", 0.3517, 0.1976, 0.9651], ["O", 0.5015, 0.2946, 0.6866], ["O", 0.6704, 0.834, 0.9642], ["O", 0.1657, 0.8287, 0.9621], ["O", 0.7881, 0.5719, 0.9008], ["Ge", 0.3225, 0.7942, 0.8107], ["O", 0.6652, 0.3279, 0.9637], ["O", 0.4889, 0.4862, 0.6349], ["O", 0.9485, 0.3364, 0.6852], ["O", 0.5586, 0.5254, 0.8034], ["O", 0.8417, 0.1695, 0.6362], ["O", 0.5087, 0.9226, 0.8864], ["O", 0.6568, 0.1723, 0.6783], ["O", 0.4524, 0.5779, 0.9148], ["O", 0.6659, 0.6108, 0.7227], ["O", 0.4965, 0.2173, 0.8069], ["O", 0.9279, 0.5925, 0.7284], ["O", 0.7548, 0.4389, 0.8305], ["O", 0.282, 0.4294, 0.6897], ["Ge", 0.7389, 0.999, 0.7283], ["Nd", 0.5397, 0.4053, 0.9268], ["O", 0.7677, 0.1137, 0.8568], ["O", 0.0617, 0.86, 0.6951], ["O", 0.9563, 0.4645, 0.6367], ["O", 0.4581, 0.9892, 0.7655], ["O", 0.4997, 0.0171, 0.6343], ["Nd", 0.0219, 0.6329, 0.9273], ["Ge", 0.7269, 0.5411, 0.864], ["Ge", 0.2385, 0.2293, 0.7445], ["O", 0.2727, 0.0867, 0.7413], ["O", 0.558, 0.3917, 0.8713], ["O", 0.1589, 0.7211, 0.8814], ["O", 0.835, 0.6513, 0.9626], ["O", 0.1897, 0.355, 0.6366], ["Ge", 0.269, 0.26, 0.8738], ["O", 0.2354, 0.7483, 0.7449], ["O", 0.7841, 0.9359, 0.76], ["O", 0.18, 0.3526, 0.9635], ["Nd", 0.2599, 0.0314, 0.9315], ["Nd", 0.9925, 0.231, 0.9263], ["Nd", 0.3386, 0.6511, 0.8794], ["O", 0.3284, 0.6609, 0.9642], ["O", 0.1698, 0.8397, 0.6375], ["O", 0.8374, 0.7077, 0.8451], ["O", 0.8046, 0.9699, 0.9006]]}, "definitions": "The barrier for holes is the channel's valence edge less the insulator's, and that for electrons is the insulator's conduction edge less the channel's. By our own rule, the glass's valence edge passes over one filled level for every 20 anions, which in oxides usually puts it 0.2 to 0.7 eV under the highest, and with nitrogen can put it further. Its conduction edge passes over up to as many empty levels that are spread over fewer than ten atoms.", "run_times": ["r²SCAN and HSE06 on the channel's crystal in our DFT code (8 atoms): 8 s on 16 vCPUs (Intel Xeon).", "melt, quench and vibrations of the glass with PET-MAD, 6 runs (99 atoms): 1,148 to 1,833 s each on 4 vCPUs (AMD EPYC, Intel Xeon).", "r²SCAN relaxation of the glass in our DFT code, 6 runs (99 atoms): 255 to 538 s each on 16 vCPUs (AMD EPYC).", "levels of the glass in our DFT code, once with HSE06 and twice with dielectric-dependent PBE0, 6 runs (99 atoms): 263 to 742 s each on 16 vCPUs (AMD EPYC, Intel Xeon).", "melt and quench of the insulator on the channel with PET-MAD, 10 runs (279 atoms): 1,009 to 1,935 s each on 16 vCPUs (AMD EPYC).", "r²SCAN relaxation of the stack in our DFT code, 10 runs (375 atoms): 256 to 653 s each on 16 vCPUs (AMD EPYC, Intel Xeon)."]}